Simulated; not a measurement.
{"material": "amorphous Zn₇₉Ge₂₁ oxide", "nominal_atomic_percent": {"Ge": 9.5, "O": 54.75, "Zn": 35.75}, "how_its_cells_were_made": "The learned potential PET-MAD-S 1.6 cooled 6 melts of about 100 atoms (starting temperature 2800 to 3800 K) at 62 to 84 K/ps, with its pressure corrected to DFT's, to 45% of their starting temperature, and then to 300 K in a few ps. VASP, in r²SCAN+rVV10 without spin, then relaxed each glass's atoms and volume at 0 K. Springs kept the hot anions from pairing. So fast a quench leaves more disorder than a real glass has, and the composition may really crystallise or unmix.", "cell": "Number 2 of 6. One cell's values scatter about the glass's.", "atoms_in_the_cell": {"Ge": 10, "O": 56, "Zn": 36}, "structure": {"method": "A learned potential's quench, last relaxed in r²SCAN+rVV10 by our DFT code.", "cubic_cell_side_angstrom": 10.743, "positions_angstrom": {"Ge": [[7.47, 3.21, 0.86], [6.16, 4.44, 5.97], [0.14, 0.19, 1.46], [2.25, 8.95, 1.47], [3.74, 5.14, 7.89], [1.79, 2.86, 2.83], [0.39, 4.48, 5.2], [10.52, 9.34, 5.6], [8.97, 8.1, 8.69], [6.06, 9.84, 4.73]], "O": [[3.47, 9.77, 2.45], [7.37, 5.74, 2.4], [10.08, 9.09, 7.32], [1.65, 5.54, 4.63], [10.5, 0.38, 5.68], [2.09, 8.7, 8.33], [1.26, 5.58, 10.13], [8.66, 2.88, 4.72], [6.78, 6.01, 5.43], [6.01, 8.56, 3.49], [2.18, 5.87, 7.55], [7.23, 4.12, 7.35], [5.17, 9.03, 8.46], [6.63, 9.09, 6.21], [3.44, 2.71, 3.33], [4.96, 6.26, 8.52], [9.27, 8.5, 4.69], [7.77, 7.17, 9.81], [6.11, 10.01, 0.32], [2.93, 1.92, 6.45], [3.7, 0.73, 9.63], [1.41, 8.82, 5.27], [3.71, 3.71, 8.86], [3.86, 7.7, 5.62], [7.29, 1.72, 10.62], [5.8, 2.99, 5.04], [2.42, 7.4, 2.47], [4.13, 4.74, 0.78], [1.53, 10.35, 0.23], [9.07, 3.52, 1.5], [6.92, 4.27, 10.25], [8.87, 6.74, 7.55], [8.4, 8.84, 1.43], [7.25, 0.18, 4.06], [0.57, 0.78, 8.44], [10.2, 6.16, 1.78], [9.72, 5.4, 4.69], [4.5, 10.62, 4.94], [9.83, 0.56, 0.07], [9.69, 0.39, 2.77], [1.35, 1.41, 1.98], [0.12, 3.79, 6.78], [9.62, 4.24, 9.43], [0.7, 2.95, 4.26], [3.03, 8.2, 0.05], [10.37, 8.18, 9.82], [0.53, 9.19, 2.05], [6.38, 2.87, 2.19], [5.85, 1.31, 8.17], [4.43, 4.79, 6.28], [8.79, 1.91, 8.04], [1.48, 4.27, 1.87], [8.11, 9.7, 8.85], [1.13, 2.97, 10.03], [4.59, 5.63, 3.35], [5.55, 7.26, 0.78]], "Zn": [[3.51, 5.92, 4.85], [0.67, 9.76, 9.19], [3.99, 1.91, 8.01], [4.78, 3.91, 2.49], [1.23, 1.29, 6.73], [2.53, 4.18, 10.69], [8.98, 4.94, 2.95], [7.11, 2.65, 8.75], [7.11, 2.13, 3.87], [8.53, 9.61, 3.19], [5.25, 7.75, 6.98], [8.64, 6.81, 5.63], [2.21, 7.73, 6.7], [6.48, 10.31, 7.74], [0.65, 4.55, 8.54], [10.08, 7.91, 1.03], [8.06, 10.45, 0.19], [9.43, 0.18, 7.76], [5.51, 0.88, 10.22], [8.92, 3.13, 6.58], [5.43, 5.52, 10.32], [3.19, 9.15, 4.33], [3.54, 9.54, 9.34], [7.54, 7.09, 1.12], [6.22, 6.61, 3.64], [10.47, 4.69, 0.45], [1.1, 6.07, 2.76], [5.25, 9.17, 1.79], [1.75, 7.24, 9.54], [3.91, 6.5, 1.65], [9.92, 1.58, 4.18], [6.09, 8.31, 9.94], [4.1, 1.84, 4.96], [10.07, 2.21, 9.59], [8.15, 5.35, 8.86], [1.98, 1.33, 10.14]]}}, "density": {"method": "The volume that VASP's r²SCAN+rVV10 gave after the learned potential's quench.", "known_error": "It was 4% from the measured density (root mean square) in 45 oxide glasses and dense films.", "g_per_cm3": 5.33}, "thermal_conductivity": {"method": "Calculated by the harmonic theory of Allen and Feldman, in r²SCAN+rVV10 without spin, by our plane-wave PAW DFT code. That relaxed the cell's atoms again at its volume, to 0.003 eV/Å, and found its force constants by perturbation theory, at 500 eV and Γ. They were interpolated to 4×4×4 wavevectors, with the long-ranged forces of the Born charges. A mode's diffusivity sums its couplings to the others by the heat flux, and we gave that sum's delta function a Gaussian's standard deviation of 0.93 meV, which is four spacings of the lower half of the modes. The modes have Bose–Einstein statistics, and the structure is frozen at every temperature. Anharmonicity, the long free paths of sound waves, any electrons' heat and a film's interfaces are left out.", "known_error": "It usually reads low, and it failed its check on films. For about 55 bulk oxide glasses at room temperature, it gave a median 0.8 of the measured value, and 0.65 to 1.1 for eight in ten. About a quarter of those were measured as diffusivities, which we multiplied by our own heat capacities. For 19 oxide and nitride films the median was 0.8 too, but that range was 0.5 to 1.6, and it predicted the changes between one laboratory's films no better than assuming none. In–Zn and In–Ga–Zn oxides read 0.45 to 0.75, and no oxide of Hf or Zr could be checked. Other temperatures are nearly unchecked, and the cold values can be much lower still, as Si₃N₄'s was at 100 K.", "at_300_k_w_per_m_k": 0.736, "along_x_y_and_z_at_300_k_w_per_m_k": [0.731, 0.734, 0.742], "by_temperature_w_per_m_k": {"100 K": 0.461, "150 K": 0.579, "200 K": 0.653, "250 K": 0.702, "300 K": 0.736, "400 K": 0.777, "500 K": 0.799, "600 K": 0.812}}, "dielectric_response": {"method": "Perturbation theory in r²SCAN+rVV10 by our DFT code, on a shifted 2×2×2 mesh, with the ions' part from the harmonic modes at Γ. One soft mode can dominate that part in a cell.", "known_error": "These weren't themselves checked against measurements. In 356 oxide cells both constants were a median 2% above those of a method in VASP, whose static constant erred by about 25% against measured oxides. That one was 1.6 to 1.8 times too high for five of nine films with much La or Zr, and only 0.4 to 0.6 of the four highest measured constants, those of Nb₂O₅, SrTa₂O₆, LaLuO₃ and a bismuth borate.", "electronic_dielectric_constant": 3.84, "static_dielectric_constant": 12.6, "mean_born_charges_e": {"Ge": 3.36, "O": -1.96, "Zn": 2.12}}, "run_times": ["r²SCAN+rVV10 relaxation, perturbation theory with a field and Allen–Feldman sums in our DFT code (102 atoms): 601 s on 16 vCPUs (AMD EPYC)."]}